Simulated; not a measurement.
{"formula": "PbSn3Se4", "space_group": "Cmmm", "property": "orbital make-up of the electronic states", "method": {"name": "r²SCAN+rVV10, with Löwdin's projections of the states", "program": "our DFT code", "known_error": "In our tests on 61 crystals, our DFT code and VASP agreed within 0.05 eV on a centre and 1 point on a share nine times in ten, but another choice of orbitals often changes a share by 10 to 60% of itself, and typically moves a centre by 0.1 eV, or by 0.3 for an early metal's d and 0.7 for a metal's p."}, "notes": ["Our DFT code projects the states on free atoms' orbitals, made orthogonal by Löwdin's method, and our own script averages over energy, so counts and shares are approximate.", "A shell's centre is the mean energy of the middle 80% of its filled states, over all its element's atoms, and its marks are the means around their 10% and 90% points. Its count includes its share of the bonds, so a formally empty shell has one too.", "Energies are from the Fermi level, and states are counted down to −17 eV. A shell may have gaps between its marks, so its centre is a mean and needn't be a level. Weight in a distant band can pull a mark far out, and the centre too.", "Densities of states are of both spins, and are converged to about 5%, except beside narrow peaks and in dips. Those at the Fermi level are averaged over about 0.1 eV, so beside a steep edge they take in its tail.", "The rest of the states lies in shells that aren't named, such as most elements' outer s, or in no orbital, as between the atoms.", "These states are calculated without spin–orbit coupling, which would split Pb 6p, Se 4p and Sn 5p.", "The remaining notes are on the crystal's structure and ground state.", "The ground state's two gaps alone don't show whether spin–orbit coupling has inverted the bands."], "caution": "The crystal's structure or ground state is in some doubt; see the notes after the results.", "values": {"filled_shells": {"Pb 6s": {"electrons_per_atom": 1.9, "centre_eV": -8.18, "lower_mark_eV": -10.1, "upper_mark_eV": -2.4}, "Pb 6p": {"electrons_per_atom": 1.7, "centre_eV": null, "lower_mark_eV": null, "upper_mark_eV": -1.4}, "Sn 5s": {"electrons_per_atom": 1.9, "centre_eV": -6.33, "lower_mark_eV": -9.1, "upper_mark_eV": -1.2}, "Sn 5p": {"electrons_per_atom": 1.7, "centre_eV": null, "lower_mark_eV": null, "upper_mark_eV": -1.7}, "Se 4p": {"electrons_per_atom": 4.5, "centre_eV": -3.46, "lower_mark_eV": -6.8, "upper_mark_eV": -1.4}}, "states_at_the_fermi_level_per_eV_per_atom": 0.013, "mean_states_per_eV_per_atom_in_ranges_from_the_fermi_level": {"−1.5 to 0 eV": 0.32, "−0.3 to 0 eV": 0.018, "0 to 0.3 eV": 0.02, "0 to 1.5 eV": 0.33}, "shares_at_the_fermi_level_percent": {"Sn 5p": 40, "Se 4p": 25, "Sn 5s": 13, "Pb 6p": 7, "Pb 6s": 2, "the rest": 14}, "states_at_the_fermi_level_per_eV_per_atom_of_its_element": {"Pb 6s": 0.002, "Pb 6p": 0.007, "Sn 5s": 0.004, "Sn 5p": 0.014, "Se 4p": 0.006}}, "structure": {"cell": {"a": 8.525, "b": 12.052, "c": 4.259}, "sites": [["Pb", "2a", 0, 0, 0], ["Sn", "2b", 0.5, 0, 0], ["Sn", "4f", 0.25, 0.25, 0.5], ["Se", "4h", 0.2554, 0, 0.5], ["Se", "4i", 0, 0.2527, 0]], "relaxed_in": "r²SCAN+rVV10", "starting_structure": "a calculated one from the Alexandria database"}, "ground_state": {"method": "r²SCAN+rVV10", "program": "our DFT code", "energy_above_hull_meV_per_atom": 35, "magnetic_order": "none"}, "notes_on_the_results": {"notes": ["Part of Pb 6p lies far down, among the s bands, which pull its lower mark down to −13.3 eV, and can pull its centre too, which comes out at −4.66 eV, so neither is given as a value.", "Part of Sn 5p lies far down, among the s bands, which pull its lower mark down to −13.0 eV, and can pull its centre too, which comes out at −4.69 eV, so neither is given as a value.", "Within 1.5 eV of the Fermi level the density of states, per eV and atom and averaged over about 0.1 eV, is highest (0.72) at the upper end of that range. Within 1.5 eV of the Fermi level it is lowest (0.005) at +0.05 eV.", "The remaining notes are on the crystal's structure and ground state.", "The ground state's bands, in r²SCAN+rVV10, touch or overlap only slightly, and that functional can close a real gap."]}, "run_times": {"this_property": ["Our DFT code, r²SCAN+rVV10 single point with density of states (8 atoms, 200 k-points, 1,600-point k-mesh for the density of states): 33 s on 16 vCPUs (Intel Xeon)."]}}